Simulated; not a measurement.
{"step": "CH3CHCHCH2* → CH2CHCHCH2* + H*", "face": "Ir(211)", "about": "Part of a network of reactions for the thermal atomic layer deposition of Ir on itself. The slab was cut from the crystal at rev-vdW-DF2's lattice (a = 3.859 Å), and is 8.5 Å thick, with its lowest 50% of atoms held. It has (111) terraces three atoms wide, between (100) steps. In rev-vdW-DF2's tests of this slab with Cl, CO and an adatom, a finer k-mesh than the energies' moved an energy of adsorption by up to 0.008 eV (0.4%), a wider cell (where the site was the same) by 0.009 eV (0.5%), and more held layers by 0.02 eV (1.2%), where the percentages are of those energies' mean size.", "method": "Plane-wave PAW DFT in our DFT code. rev-vdW-DF2 made the structures and vibrations, from starts that learned potentials proposed, and r²SCAN+rVV10, optB88-vdW and RPBE are single points on those structures. optB88-vdW is close kin to rev-vdW-DF2, so their agreement shows little, and RPBE has no dispersion, so it binds large fragments too weakly. A star marks what is adsorbed. Each fragment is alone in its cell on a clean face, where a film that grows is crowded and rough. Energies are electronic, with no zero-point energy unless they say so. The slab is Ir72, with its lowest 36 atoms held, in a cell of 1.09 nm² by 25 Å, with a dipole correction. Its k-mesh is 2×2 shifted for structures and 3×3 shifted for energies, which are extrapolated from a Gaussian smearing of 0.2 eV. Each energy had a search for lower electronic states. rev-vdW-DF2's also tested for a magnet, and the other methods have spin only where it found one. Wavenumbers are with the slab held still, so by the reduced mass the stretch of a bond to one of its atoms is too low, by up to about half where that atom is much the lighter. Reactants and products are each at their lowest found, and apart, from runs that aren't among those timed here. Atoms count as bonded within 1.22 times the sum of their covalent radii plus 0.1 Å, and hollows of different stacking aren't told apart.", "search": "The learned potential PET-MAD began 18 scans and 40 guesses with the bonds half made, and refined the lowest, which it also tried at 24 other places. Another learned potential climbed from 32 copies of the lowest tops. DFT tried 4 of the lowest paths, and a lower one may exist. Moves between sites and conformers are taken to be faster than the step. One calculator jumped between all these structures, which is the likely cause of any warning on its trajectory's energy.", "known_errors": ["Against 15 barriers of small molecules on Ru, Rh, Ir and NiAl, derived from measurements (three are those of functionals that match molecular beams, one of them RPBE), the mean absolute error was 0.41 eV (46% of the mean size) in rev-vdW-DF2, 0.50 (55%) in r²SCAN+rVV10, 0.35 (39%) in optB88-vdW and 0.16 (18%) in RPBE. On average rev-vdW-DF2 put the 7 from the gas 0.56 eV (77%) too low, the 5 splittings on the surface 0.29 eV (31%) too low and the 3 recombinations 0.28 eV (22%) too high. In rev-vdW-DF2, 29 differences between them of over 0.2 eV (0.87 on average) were 58% off, and 86% had the right sign. So rev-vdW-DF2 missed our pass mark (0.2 eV and 25%, with differences under 50% off and 85% right in sign). RPBE met it. Trends between faces are barely tested. No measured case had a halogen, a precursor or a large ligand, or was on Mo or a silicide.", "A random 162 steps were searched again on PET-MAD alone, about three times as hard and from another seed. In rev-vdW-DF2 its top was over 0.1 eV lower (about 14% of a typical barrier) in 24, and that much higher in 11. Only 10 of the lower ones were converged saddles that lead to the products, and those were at most 0.5 eV lower.", "As a test of the program alone, VASP made r²SCAN+rVV10 single points on the same structures for 1099 steps of smaller fragments without spin. Its barriers differed from our DFT code's by a mean 0.004 eV (0.6% of their mean size), and by at most 0.03."], "outcome": "The top is a saddle that was converged on DFT's forces, with a negative curvature along its mode. DFT relaxations from its two sides gave the structures before and after it. Those could stop at 0.05 eV/Å, so either may be a shelf and no true minimum.", "top_above_the_reactants_eV": {"rev-vdW-DF2": 0.38, "r²SCAN+rVV10": 0.36, "optB88-vdW": 0.45, "RPBE": 0.48, "range": "0.12 eV, 29% of their mean size (0.09 eV without RPBE)"}, "reaction_energy_eV": {"rev-vdW-DF2": -0.64, "r²SCAN+rVV10": -0.71, "optB88-vdW": -0.56, "RPBE": -0.49, "range": "0.22 eV, 37% of their mean size (0.15 eV without RPBE)", "signs": "agree"}, "rates": {"about": "By transition-state theory, at kT/h over the highest in free energy of the top and the two sides, with no tunnelling, diffusion or count of equivalent paths. Where two fragments meet, a constant is per site, and is to be multiplied by both coverages. The adsorbate's atoms vibrate harmonically on a rigid slab, with imaginary modes and those under 50 cm⁻¹ raised to that, which understates the entropy of what is loosely bound.", "°C": [200, 300, 400], "forward": {"rev-vdW-DF2_zero_point_change_to_the_top_eV": -0.14, "rev-vdW-DF2_prefactor_over_the_top_at_300_°C_per_s": "2.7e+12", "log10_rate_constant_per_s": {"rev-vdW-DF2": [9.9, 10.4, 10.7], "r²SCAN+rVV10": [10.0, 10.5, 10.8], "optB88-vdW": [9.0, 9.7, 10.1], "RPBE": [8.7, 9.4, 9.9], "range": [1.3, 1.1, 0.9], "range_without_RPBE": [1.0, 0.8, 0.7]}}, "backward": {"rev-vdW-DF2_zero_point_change_to_the_top_eV": 0.0, "rev-vdW-DF2_prefactor_over_the_top_at_300_°C_per_s": "1.5e+13", "log10_rate_constant_per_s": {"rev-vdW-DF2": [2.4, 4.3, 5.7], "r²SCAN+rVV10": [1.7, 3.7, 5.2], "optB88-vdW": [2.3, 4.2, 5.6], "RPBE": [2.8, 4.7, 6.0], "range": [1.1, 1.0, 0.8], "range_without_RPBE": [0.7, 0.6, 0.5]}}}, "in_rev-vdW-DF2": {"apart": {"CH3CHCHCH2*": "C to 1 Ir (×3)", "CH2CHCHCH2*": "C to 1 Ir (×4)", "H*": "H to 2 Ir"}, "along_the_path": {"before": {"eV_against_the_top_on_the_structures_mesh": -0.39, "parting_C8–H11_Å": 1.1, "bonded": "C to 1 Ir (×3)"}, "top": {"eV_against_the_top_on_the_structures_mesh": 0.0, "parting_C8–H11_Å": 1.5, "bonded": "C to 1 Ir (×4); H to 1 Ir"}, "after": {"eV_against_the_top_on_the_structures_mesh": -0.92, "parting_C8–H11_Å": 2.51, "bonded": "C to 1 Ir (×4); H to 2 Ir"}}, "at_the_top": {"bonds_to_the_slab_Å": {"C1–Ir(s)": [2.14], "C4–Ir(s)": [2.19], "C6–Ir(s)": [2.15], "C8–Ir(s)": [2.35], "H11–Ir(s)": [1.64]}, "own_bonds_Å": {"C1–C4": 1.48, "C4–C6": 1.44, "C6–C8": 1.49}, "bader_charge_e": -0.06, "bader_charges_e": {"C1": -0.12, "C4": -0.08, "C6": -0.08, "C8": -0.09}, "work_function_eV": {"clean": 5.53, "with_it": 4.62}, "d_band_centre_of_the_bonded_atoms_when_clean_eV": -1.9, "largest_move_of_a_slab_atom_Å": 0.1, "wavenumbers_cm-1": "843i 63 104 118 280 297 367 419 456 506 549 652 755 865 897 919 985 1023 1054 1123 1139 1196 1271 1384 1397 1418 2039 2943 2951 3015 3020 3038 3042", "structure_Å": "C1 0.00 0.00 2.04; H2 0.77 0.78 2.14; H3 0.20 -0.85 2.70; C4 -1.39 0.51 2.12; H5 -2.15 -0.18 2.52; C6 -1.74 1.89 1.94; H7 -0.92 2.63 1.92; C8 -3.09 2.42 2.25; H9 -3.05 3.25 2.98; H10 -3.81 1.67 2.59; H11 -3.75 3.53 1.48; Ir(s) 0.21 -0.81 0.07; Ir(s) -1.87 0.94 0.03; Ir(s) -3.97 2.69 0.09"}}, "run_times": ["a search for a fragment's poses with the learned potential PET-MAD (83 atoms): 804 s on 16 vCPUs (Intel Xeon).", "a search for a step's saddles with the learned potential PET-MAD (83 atoms): 528 s on 16 vCPUs (Intel Xeon).", "rev-vdW-DF2 search for a saddle and its ends in our DFT code, with the learned potential PET-MAD choosing the steps, 2 runs (83 atoms): 750 to 795 s each on 16 vCPUs (AMD EPYC).", "rev-vdW-DF2 relaxation of a slab in our DFT code (72 atoms): 37 s on 16 vCPUs (AMD EPYC).", "rev-vdW-DF2 single point on a slab in our DFT code, with a search for lower electronic states, 3 runs (72 to 83 atoms): 23 to 685 s each on 16 vCPUs (AMD EPYC, Intel Xeon).", "r²SCAN+rVV10 single point on a slab in our DFT code, with a search for lower electronic states, 2 runs (72 to 83 atoms): 120 to 389 s each on 16 vCPUs (AMD EPYC, Intel Xeon).", "optB88-vdW single point on a slab in our DFT code, with a search for lower electronic states, 2 runs (72 to 83 atoms): 48 to 80 s each on 16 vCPUs (AMD EPYC).", "RPBE single point on a slab in our DFT code, with a search for lower electronic states, 2 runs (72 to 83 atoms): 37 to 148 s each on 16 vCPUs (AMD EPYC, Intel Xeon).", "searches for saddles and their ends with a learned potential, and not DFT (83 atoms): 34 s on one shared H100.", "rev-vdW-DF2 force constants of an adsorbate by finite differences in our DFT code, 2 runs (83 atoms): 1,237 to 2,084 s each on 16 vCPUs (Intel Xeon)."]}